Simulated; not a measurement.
{"formula": "BaZnF4", "space_group": "Cmc2_1", "property": "point defect", "of": {"defect": "S on F's site", "site": ["F", "4a", 0, 0.0777, 0.5483]}, "method": {"name": "r²SCAN supercell at one k-point, searched from several starting structures in PBEsol, relaxed in VASP, given its energies by single points in our DFT code, corrected for its size, and set against HSE06's band edges", "program": "VASP 6.6.1 for the supercells' structures, with our DFT code for their energies, our DFT code for the band edges and the permittivity, and pydefect 0.10.1 for the correction", "known_error": "Twenty-four acceptors' levels were 0.26 eV from measured ones on average, and mostly too deep; formation energies were 0.5 eV off for Schottky and Frenkel pairs, nearly all in halides, and a like calculation of neutral oxygen vacancies was 0.8 eV off. All those tests but the oxygen vacancies' had VASP's energies for the supercells, and not our DFT code's. The cells weren't relaxed again in our DFT code, which would usually change the energies only slightly. A capture's relaxation and emission peak are more sensitive to that."}, "notes": ["The remaining notes are on the crystal's structure and ground state.", "The gap of a halide in r²SCAN is typically 25 to 35% too narrow, by our tests."], "caution": "Some of these results are doubtful; see the notes after them.", "structure": {"cell": {"a": 4.212, "b": 14.497, "c": 5.823}, "sites": [["Ba", "4a", 0, 0.1463, 0], ["Zn", "4a", 0, 0.4122, 0.0375], ["F", "4a", 0, 0.0777, 0.5483], ["F", "4a", 0, 0.3012, 0.2394], ["F", "4a", 0, 0.3312, 0.767], ["F", "4a", 0, 0.4718, 0.3615]], "relaxed_in": "r²SCAN", "starting_structure": "a measured one from the Crystallography Open Database"}, "values": {"host_band_gap_eV": 7.14, "stable_charges": [3, 1, 0, -1], "further_charges_may_be_stable": true, "transition_levels": [{"charges": "+3/+1", "above_valence_band_eV": 1.89, "below_conduction_band_eV": 5.25}, {"charges": "+1/0", "above_valence_band_eV": 2.31, "below_conduction_band_eV": 4.82}, {"charges": "0/-1", "above_valence_band_eV": 3.07, "below_conduction_band_eV": 4.07}], "formation_energy_with_fermi_level_at_valence_band_top_eV": {"+3": null, "+2": -1.75, "+1": null, "0": 2.41, "-1": 5.48}, "formation_energy_with_fermi_level_in_mid_gap_eV": 1.92, "growth_for_these_energies": {"favours_the_defect": "most", "chemical_potentials_from_elements_at_0_K_eV": {"S": 0.0, "F": -2.98}, "in_equilibrium_with": ["elemental S", "solid BaF₂ from the Materials Project", "solid Ba₆Zn₇F₂₆ from the Materials Project", "solid ZnS from the Materials Project"]}, "unpaired_electrons": {"+3": null, "+1": null, "0": 1, "-1": 0}, "capture_of_a_carrier": {"charge_before": 0, "captures": "electron", "zero_phonon_line_eV": 4.07, "relaxation_energy_eV": 1.36, "mean_phonon_energy_meV": 35, "huang_rhys_factor": 39.4, "classical_barrier_to_nonradiative_capture_eV": 1.35, "emission_peak_if_radiative_eV": 2.71, "emission_width_at_300_K_eV": 0.67}}, "ground_state": {"method": "r²SCAN", "program": "our DFT code", "energy_above_hull_meV_per_atom": 2, "magnetic_order": "none"}, "notes_on_the_results": {"notes": ["Charges from +3 to −1 were calculated, in a supercell of 48 atoms whose images lie 9.5 Å apart. There, at one mean-value k-point, away from Γ, VASP relaxed 17 defect structures with PBEsol, and then, with r²SCAN, the best at each charge that the defect held. A relaxation stops, often at its first step in the second functional, once it is predicted to gain under 4 meV more in the first or 8 meV in the second, and that gain is counted. One that runs out of steps may have up to 50 meV left. The size correction (after Kumagai and Oba) uses a static permittivity of 9.7 to 16.3 by axis. Of three sites it is on the one that is lowest at a charge of −1, by 0.27 and 1.25 eV in PBEsol. Its other charges were started only there, and on another site its levels may differ. Of the four sites that F has, only three were calculated.", "Aligned by the mean electrostatic potential, HSE06's valence-band top lies 1.31 eV below r²SCAN's, and its conduction-band bottom 0.45 eV above r²SCAN's, whose gap is 5.37 eV with the supercell's settings. Unless it is said below, a deep level stays put while those edges move, so its depth changes by that edge's shift.", "The formation energies and levels are from single points in our DFT code with r²SCAN, at the same k-point, on the structures that VASP relaxed: the perfect cell's and the defect's at charges of +3, +2, +1, 0 and −1. The elements' energies are our DFT code's too, as the chemical potentials are. The structures, the spins, the orbitals that decide which states count and the relaxation that follows a capture are VASP's. So are r²SCAN's own gap and band edges above, and the energy by which the perfect crystal traps a carrier, which therefore compares only roughly with the energies here.", "The level (+3/+1) takes more than one electron at once, but there the charge +2 lies 0.05 eV higher, so near that a negative U isn't shown.", "At a charge of −1, it has 2 Zn at 2.25 Å and 3 Ba at 3.03 to 3.18 Å, where F had 2 Zn at 2.11 Å and 2 Ba at 2.81 to 3.34 Å, and lies 0.4 Å off the site. At a charge of 0, with one unpaired electron and 78% of the atoms' spin on one S, it has 2 Zn at 2.31 Å, 1 F at 2.74 Å and 3 Ba at 3.14 to 3.27 Å, where F had 2 Zn at 2.11 Å, 3 Ba at 2.81 to 3.34 Å and 1 F at 2.82 Å, and lies 0.4 Å off the site. At a charge of +1, it has 1 F at 1.73 Å, where F had 2 Zn at 2.11 Å and 1 Ba at 2.81 Å (of which 1 Ba is now 3.42 Å away and 2 Zn are now 2.33 to 2.49 Å away), and lies 0.5 Å off the site, and one F atom has moved 0.8 Å towards the defect's site. At a charge of +3, it has 2 F at 1.69 to 1.72 Å, where F had 2 Zn at 2.11 Å and 1 Ba at 2.81 Å (of which 1 Ba is now 3.26 Å away and 2 Zn are now 2.83 to 2.90 Å away), and lies 1.0 Å off the site, and 2 F atoms have moved 1.0 to 1.1 Å towards the defect's site.", "These energies put the crystal 2 meV per atom above its competing phases of other formulas, which is within the functional's error, so it is taken as level with them, which narrows the chemical potentials' range or fixes them.", "At a charge of 0 the defect can capture an electron from the conduction-band bottom, which frees 4.07 eV. The atoms then move, by 5.9 amu^½ Å in mass-weighted distance, and give 1.36 eV to phonons, so the emission peaks at 2.71 eV. Of that relaxation, 0.67 eV is the correction for the cell's size, mostly for the ions' polarisation beyond it. The motion and its forces are only those within the cell. By the forces that set off that motion, the phonons' mean energy is 35 meV, and so the Huang–Rhys factor is 39. That makes the band 0.51 eV wide at half its height in the cold, and 0.67 eV at 300 K. The two states' parabolas cross 1.3 eV up, which is the classical barrier to capture without light. Any error in HSE06's gap passes into these energies. Stiff modes rule the phonons' mean energy, so the Huang–Rhys factor is a lower bound. The electron is taken from its band's edge, though by this method it first traps itself in this crystal, by 0.46 eV, which would lower the zero-phonon line by as much. In our tests in GaN, this method's emission peaks were 0.15 to 0.9 eV too low.", "At a charge of +3 and +2 at least one starting structure didn't settle, or rearranged the whole cell, and is left out.", "F₂ is taken as no richer than at 1000 K and 1 bar, and all else is at 0 K. With the Fermi level near enough to the valence-band top, or less than 1.65 eV below the conduction-band bottom, its energy is below zero, so it would form until it had pushed the Fermi level back.", "The size correction reaches 2.1 eV, so the energy at a charge of +3 is less sure. No charge more positive than +3 was calculated, though it may reach one, so a level may be missing, and the formation energy too high. Only the nearest neighbours are listed, so longer bonds may be left out. HSE06 often makes so wide a gap too narrow, by a few tenths of an eV or, in the widest, by over 2 eV, so levels may lie further from one edge or both than is given, and one just inside the true gap may be missed. The edges' error also passes into the formation energies of charged states, and of those with a shallow or localised carrier.", "With two or more holes, this defect may have a lower structure than the search found, since the atoms around it can then bond or move in more ways than were tried. So the values that this is likeliest to change aren't given, and the others are for the structures that were found."]}, "run_times": {"this_property": ["Our DFT code, r²SCAN single point (12 atoms, 48 k-points): 11 s on 4 vCPUs (AMD EPYC).", "Our DFT code, HSE06 single point with band energies (12 atoms, 36 k-points, bands at 3 k-points): 51 s on 16 vCPUs (AMD EPYC).", "Our DFT code, r²SCAN single point with band energies (12 atoms, 135 k-points, bands at 4 k-points): 13 s on 4 vCPUs (AMD EPYC).", "Our DFT code, r²SCAN DFPT Γ-point phonons, permittivity and Born charges with their ground state (12 atoms, 48 k-points, further k-points of its own for the field's response): 24 s on 16 vCPUs (AMD EPYC).", "pydefect, finite-size charge corrections, 20 runs: 1 to 3 s each on 4 vCPUs (AMD EPYC), summing to 41 s.", "Our DFT code, r²SCAN single point, 6 runs (48 atoms, 1 k-point): from 8 s (charged cell) to 54 s (spin-polarised) on 4 vCPUs (Intel Xeon), summing to 2.9 min.", "Its runs, timed or not, include those on the perfect crystal, and any on an element, but not those behind its hull of competing phases."]}}